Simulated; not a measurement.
{"property": "formation energy and charge levels of a defect in a 2D semiconductor or insulator", "host": "monolayer HfS₂ (1T)", "formula": "HfS2", "defect": "Y on a site of Hf beside a vacancy on a site of S", "symbol": "Y_Hf–v_S", "series": ["Atoms on a site of Hf, beside a vacancy on a site of S, in monolayer HfS₂, with what is put in changing", "Monolayers with Y on the site of a cation beside a vacancy on the site of an anion, with the host changing"], "method": "Plane-wave PAW DFT in our DFT code, on a free-standing monolayer that repeats only in its plane, with no symmetry and no vibrations. r²SCAN+rVV10 made 74 rough relaxations in a cell of 36 sites at one k-point, from different sites, remade bonds, random moves and net spins, and from the lowest neutral shapes among 120 relaxations in a learned potential. The search had no starts from the learned potential PET-MAD. In 3,051 other cases its starts gave a neutral form over 0.1 eV (4% of a typical gap) below the other first starts' in 1.0%, and such a form of another defect in 2.4%. That test covered only neutral states. r²SCAN+rVV10 relaxed the lowest few at each charge in the main cell of 108 sites at Γ, and HSE06, which has no dispersion here, relaxed the lowest few of those, and each charge's shape at the next. r²SCAN+rVV10 also tried HSE06's lowest. rev-vdW-DF2 relaxed only r²SCAN+rVV10's lowest, or failing that HSE06's. Each of these three functionals has its own lattice, which is held. Forces were brought under 0.025 eV/Å. The charges from −2 to +2 were tried. The screened hybrid is a single point on HSE06's structure. It is r²SCAN with a share of exact exchange that follows the sheet's calculated screening, from 10% at short range to 100% at long range. Spin–orbit coupling is only in the values that name it, which are single points with any moment along the normal. Each listed charge's lowest state in the main cell was tested by our DFT code's search for lower electronic states. A charged cell is corrected to a lone defect by our own form of the dielectric-slab correction (after Komsa and others, Phys. Rev. X 4, 031044), with r²SCAN+rVV10's static polarisabilities and the far atoms' potentials.", "lab_check_and_known_error": "This kind missed its lab check for levels, sites and ionisation energies, and passed it for the type of doping. The levels were measured by tunnelling in Mo and W dichalcogenides on substrates, while these sheets are free, and are themselves uncertain by 0.1 to 0.35 eV. With spin–orbit shifts added, HSE06's one-electron levels missed 21 measured depths by 0.30 eV on average (14% of the gap, against a mark of 10%), mostly by being shallower, and ordered 87% of clearly different pairs rightly. Its charge transition levels missed 12 by 0.29 eV (15%), the screened hybrid's by 0.27 (14%), and both ordered only 55% rightly. HSE06 had the measured type of doping in 24 of 26 cases, and the site, shape or spin in 10 of 14, some of them measured on thicker crystals, and two hosts' ionisation energies missed by 3% on average. Before doubtful measurements were set aside those were 25 of 29, 10 of 15 and, for three hosts, 6%. No formation energy was checked against a measurement. In r²SCAN+rVV10, and mostly in Mo and W dichalcogenides, a cell about twice as large moved formation energies and levels by 0.02 eV on average (under 1% of the mean energy or gap), though a shallow carrier's can move by 0.2. In that functional VASP repeated 49 formation energies to 0.02 eV on average (0.7% of their mean size), and 99 levels to under 0.01 eV (0.3% of the gap). In 59 cases from across this kind, a search with three times the starts found an HSE06 state that was over 0.1 eV lower (4% of a typical gap) at 10 of 195 charges, by up to 0.85 eV, though at none in a Mo or W dichalcogenide.", "definitions": "A defect counts as named while its guests stay near their sites and no other atom leaves its own by most of a bond. Other defects of the same atoms, such as swaps, weren't searched in full. Charge transition levels are thermodynamic, between the lowest shapes and spins found at each charge, and include the weakly screened energy of charging a sheet in vacuum. Of the band gaps, only the screened hybrid's and G₀W₀'s have that energy too, so a level just beyond another method's edge (a negative depth) can be inside a free sheet's gap. The screened hybrid's depths can be a few tenths of an eV too large, as its gap is mostly wider than G₀W₀'s and lacks spin–orbit coupling. A substrate or a dielectric would narrow the gap, and make donors and acceptors shallower. A carrier spreads over the cell if its mean weight on the outer half of the atoms is over 60% of that on all. A charge that is only such a carrier isn't counted, and a method that doesn't hold a charge has no value for its levels. A defect that is positive at mid-gap acts as a donor, and one that is negative as an acceptor, while a neutral one may still be a deep trap. There two charges are given where a level lies within 0.1 eV, and a neutral defect's spread carrier counts as given up. The screening length is 2π times the in-plane polarisability. One-electron levels are Kohn–Sham eigenvalues above that method's valence band, aligned by the far atoms with no charge correction. They're among the ten bands on either side of the last filled one, less those that spread over the cell. Without spin or spin–orbit coupling each holds two electrons. HSE06's solid reservoirs have r²SCAN+rVV10's cells, which are scaled to its own minimum unless they hold layers, chains or molecules. In a limit that is rich in one of the host's elements, the monolayer sets the other's, and no further compound is considered. A method in which the monolayer is unstable against its elements has no such limits. Heights count from the bent sheet, and nearest atoms are in Å from the defect's middle, with z along the normal. Moments are Hirshfeld's. A small v is a vacancy.", "notes": ["In r²SCAN+rVV10 the level to the charge +2 lies well inside the valence band, and isn't listed.", "At the charge -2, r²SCAN+rVV10 didn't hold a further electron at the defect.", "In the screened hybrid the charge -1 is stable over less than 0.15 eV, which is within the method's error."], "host_values": {"lattice_constants_Å": {"HSE06": [3.649], "r²SCAN+rVV10": [3.633], "rev-vdW-DF2": [3.629]}, "bonds_in_HSE06_Å": {"Hf–S": [2.55]}, "band_gap_eV": {"HSE06": 2.18, "screened hybrid": 3.05, "r²SCAN+rVV10": 1.63, "rev-vdW-DF2": 1.22, "r²SCAN+rVV10 with spin–orbit coupling": 1.56, "G₀W₀ from r²SCAN, on HSE06's structure": 3.04}, "valence_band_from_the_vacuum_eV": {"HSE06": -7.06, "screened hybrid": -7.5, "r²SCAN+rVV10": -6.71, "rev-vdW-DF2": -6.52, "r²SCAN+rVV10 with spin–orbit coupling": -6.64}, "static_screening_length_in_r²SCAN+rVV10_Å": 101.8, "carriers_trapped_by_the_perfect_sheet": {"about": "In the same cells and methods, the sheet with no defect was searched for a pair of holes or of electrons that traps itself, from joined atoms and broken bonds, and in HSE06 for a single carrier, from a few distortions. A positive depth means that they are lower trapped than in the band, and a negative one that the state is metastable. No barrier to trapping was calculated, and none of this was checked against a measurement.", "states": [{"carriers": "two holes", "structure_in_HSE06": "Of the host's atoms, these have drawn together: S–S from 3.65 to 2.09 Å. Of the host's atoms, these have drawn apart: Hf–S from 2.55 to 3.66 Å (×2). The sheet bends by 0.2 Å across the cell.", "transition": "(+2/0)", "above_the_valence_band_eV": {"HSE06": -0.27, "screened hybrid": 0.06, "r²SCAN+rVV10": -0.7}}]}, "formation_energy_eV_per_formula_unit": {"HSE06": -5.32, "r²SCAN+rVV10": -5.21, "rev-vdW-DF2": -4.72}}, "formation_energy_when_neutral_eV": {"caution": "Some of these results are doubtful; see the notes after them.", "from hcp Y, hcp Hf and α-S": {"HSE06": 2.67, "r²SCAN+rVV10": 2.7, "rev-vdW-DF2": 2.3}, "on the two limits": "They are lower bounds, since a guest's own compounds with the host's elements may form first, which can raise them by several eV.", "Hf-rich, with Y from hcp Y": {"HSE06": 0.01, "r²SCAN+rVV10": 0.09, "rev-vdW-DF2": -0.06}, "S-rich, with Y from hcp Y": {"HSE06": -2.64, "r²SCAN+rVV10": -2.51, "rev-vdW-DF2": -2.42}, "notes_on_the_results": {"caution": ["A carrier spreads over the cell, so this value depends on the cell's size. In r²SCAN+rVV10 it moves by +0.15 eV from Γ to the zone's boundary."]}}, "energy_to_part_it_into_its_two_neutral_defects_eV": {"HSE06": 2.27, "r²SCAN+rVV10": 1.77, "rev-vdW-DF2": 1.33}, "charge_with_the_Fermi_level_at_mid_gap": {"HSE06": "+1", "screened hybrid": "+1", "r²SCAN+rVV10": "+1", "rev-vdW-DF2": "+1"}, "charges_stable_within_the_gap": {"HSE06": [1, 0], "screened hybrid": [1, 0, -1]}, "charge_transition_levels": [{"transition": "(+1/0)", "caution": "Some of these results are doubtful; see the notes after them.", "from_the_vacuum_eV": {"HSE06": -5.14, "screened hybrid": -5.12, "r²SCAN+rVV10": -5.3, "rev-vdW-DF2": -5.51, "r²SCAN+rVV10 with spin–orbit coupling": -5.3}, "above_the_valence_band_eV": {"HSE06": 1.92, "screened hybrid": 2.37, "r²SCAN+rVV10": 1.4, "rev-vdW-DF2": 1.01, "r²SCAN+rVV10 with spin–orbit coupling": 1.34}, "below_the_conduction_band_eV": {"HSE06": 0.26, "screened hybrid": 0.68, "r²SCAN+rVV10": 0.22, "rev-vdW-DF2": 0.21, "r²SCAN+rVV10 with spin–orbit coupling": 0.22}, "notes_on_the_results": {"caution": ["A carrier spreads over the cell, so this is a shallow, band-like level whose depth is mostly set by the cell's size, above all in the screened hybrid. In r²SCAN+rVV10 it moves by +0.07 eV from Γ to the zone's boundary."]}}, {"transition": "(0/-1)", "caution": "Some of these results are doubtful; see the notes after them.", "from_the_vacuum_eV": {"HSE06": -4.36, "screened hybrid": -4.47}, "above_the_valence_band_eV": {"HSE06": 2.69, "screened hybrid": 3.03}, "below_the_conduction_band_eV": {"HSE06": -0.51, "screened hybrid": 0.03}, "notes_on_the_results": {"caution": ["A carrier spreads over the cell at one of the two charges, so this value depends on the cell's size."]}}], "agreement_of_the_methods": "HSE06, r²SCAN+rVV10 and rev-vdW-DF2 agree on the sign of the formation energy from the elements, and span 0.40 eV, or 15% of the largest. HSE06, screened hybrid, r²SCAN+rVV10 and rev-vdW-DF2 agree on its charge at mid-gap. From the vacuum, the 4 functionals' (+1/0) levels span 0.39 eV, or 18% of HSE06's gap. From the vacuum, the 2 functionals' (0/-1) levels span 0.11 eV, or 5% of HSE06's gap.", "states": [{"charge": 1, "method": "HSE06", "net_spin_μB": 0, "structure": "One Y lies 0.44 Å along the normal and 0.15 Å sideways from a site of Hf, with 5 S at 2.55, 2.65 (×2) and 2.68 (×2) Å and 6 Hf at 3.60 (×2), 3.70 (×2) and 4.08 (×2) Å. A site of S is empty, and around it Hf–Hf is 4.31 Å, against 3.65 Å in the perfect sheet. The two sites are 2.55 Å apart. The sheet bends by 0.3 Å across the cell.", "Bader_charges_e": ["Y +1.99"], "one_electron_levels_in_the_gap_eV": {"HSE06": [], "r²SCAN+rVV10 with spin–orbit coupling": []}, "charge_correction_eV": 0.48, "nearest_atoms": ["Y 0.00 -1.13 -0.70", "S -1.80 -1.97 1.09", "S 1.80 -1.97 1.09", "S 0.00 -3.45 -1.77", "S 2.01 0.19 -1.82", "S -2.01 0.19 -1.81", "Hf -2.16 2.33 -0.57", "Hf 2.15 2.33 -0.57", "S -1.84 4.14 1.16", "S 1.84 4.14 1.16", "S 3.56 1.19 1.13", "S -3.56 1.19 1.13", "Hf 1.84 -4.17 -0.15", "Hf -1.84 -4.17 -0.15", "S 0.00 3.15 -1.60", "Hf 3.67 -0.99 -0.26", "Hf -3.67 -0.99 -0.26"]}, {"charge": 0, "method": "HSE06", "net_spin_μB": 1, "structure": "One Y lies 0.41 Å along the normal and 0.15 Å sideways from a site of Hf, with 5 S at 2.55, 2.66 (×2) and 2.68 (×2) Å and 6 Hf at 3.60 (×2), 3.70 (×2) and 4.08 (×2) Å. A site of S is empty, and around it Hf–Hf is 4.32 Å, against 3.65 Å in the perfect sheet. The two sites are 2.55 Å apart. The sheet bends by 0.3 Å across the cell.", "Bader_charges_e": ["Y +1.98"], "electrons_spread_over_the_cell": 1, "one_electron_levels_in_the_gap_eV": {"HSE06": [], "r²SCAN+rVV10 with spin–orbit coupling": []}, "nearest_atoms": ["Y 0.00 -1.13 -0.64", "S 1.81 -1.98 1.13", "S -1.81 -1.98 1.13", "S 0.00 -3.43 -1.75", "S 2.01 0.19 -1.77", "S -2.01 0.19 -1.77", "Hf -2.16 2.34 -0.53", "Hf 2.16 2.34 -0.53", "S -1.84 4.15 1.19", "S 1.84 4.16 1.19", "S -3.57 1.19 1.16", "S 3.57 1.19 1.16", "Hf 1.85 -4.18 -0.13", "Hf -1.85 -4.18 -0.13", "S 0.00 3.15 -1.57", "Hf 3.67 -0.98 -0.22", "Hf -3.67 -0.98 -0.22"], "next_states_found": [{"higher_by_eV": {"HSE06": 0.09}, "net_spin_μB": 1, "structure": "One Y lies 0.11 Å along the normal from a site of Hf, with 5 S at 2.64 and 2.68 (×4) Å and 6 Hf at 3.67 (×4) and 3.77 (×2) Å. A site of S is empty, and around it Hf–Hf is 3.94 Å, against 3.65 Å in the perfect sheet. The two sites are 2.54 Å apart. The sheet bends by 0.2 Å across the cell."}]}, {"charge": -1, "method": "HSE06", "net_spin_μB": 0, "structure": "One Y lies 0.05 Å along the normal and 0.11 Å sideways from a site of Hf, with 5 S at 2.70 (×4) and 2.71 Å and 6 Hf at 3.55 (×2), 3.65 (×2) and 3.72 (×2) Å. A site of S is empty, and around it Hf–Hf is 3.59 Å, against 3.65 Å in the perfect sheet. The two sites are 2.55 Å apart. The sheet bends by 0.2 Å across the cell.", "Bader_charges_e": ["Y +1.90"], "one_electron_levels_in_the_gap_eV": {"HSE06": ["1.82: filled, 55% on Hf, 28% on S, 17% on Y"]}, "charge_correction_eV": 0.46, "nearest_atoms": ["Y 0.00 -1.00 -0.06", "S 1.93 -2.17 1.40", "S -1.93 -2.17 1.40", "S 0.00 -3.32 -1.47", "S -1.98 -0.06 -1.65", "S 1.98 -0.06 -1.64", "Hf -1.79 2.05 -0.36", "Hf 1.79 2.06 -0.36", "S 3.52 1.05 1.27", "S -3.52 1.05 1.27", "S -1.78 4.08 1.25", "S 1.78 4.08 1.25", "Hf 1.81 -4.24 -0.01", "Hf -1.81 -4.24 -0.02", "Hf 3.64 -1.10 -0.10", "Hf -3.64 -1.10 -0.10", "S 0.00 3.24 -1.71"]}], "lowest_neutral_shapes_of_the_search": [{"method": "r²SCAN+rVV10, roughly, in the small cell", "above_the_lowest_eV": 0.0, "net_spin_μB": 1, "structure": "One Y lies 0.07 Å along the normal and 0.05 Å sideways from a site of Hf, with 5 S at 2.65, 2.67 (×3) and 2.69 Å and 6 Hf at 3.64 (×2), 3.67 (×2) and 3.73 (×2) Å. A site of S is empty, and around it Hf–Hf is 3.89 Å, against 3.63 Å in the perfect sheet. The two sites are 2.55 Å apart."}, {"method": "r²SCAN+rVV10, roughly, in the small cell", "above_the_lowest_eV": 0.07, "net_spin_μB": 1, "structure": "One Y lies 0.23 Å along the normal and 0.13 Å sideways from a site of Hf, with 5 S at 2.56, 2.65 (×2) and 2.67 (×2) Å and 6 Hf at 3.58 (×2), 3.64 (×2) and 4.00 (×2) Å. A site of S is empty, and around it Hf–Hf is 4.27 Å, against 3.63 Å in the perfect sheet. The two sites are 2.55 Å apart."}, {"method": "r²SCAN+rVV10, roughly, in the small cell", "above_the_lowest_eV": 1.28, "net_spin_μB": 1, "structure": "One S lies 1.30 Å from the sheet's middle plane, in a hollow, with 2 Hf at 2.60 Å and 1 Y at 2.62 Å. One Y lies 0.82 Å along the normal and 0.11 Å sideways from a site of Hf, with 5 S at 2.63 (×3), 2.65 and 2.83 Å and 6 Hf at 3.68 (×2), 3.76 (×2) and 4.01 (×2) Å. A site of S is empty, and around it Hf–Hf is 4.27 Å, against 3.63 Å in the perfect sheet. A site of S is empty, and around it Hf–Hf is 4.27 Å, against 3.63 Å in the perfect sheet. Of the host's atoms, these have drawn together: Hf–Hf from 3.63 to 3.13 Å. The sheet bends by 0.1 Å across the cell."}], "run_times": ["r²SCAN+rVV10 single point in our DFT code (36 atoms): 14 s on 4 vCPUs (AMD EPYC).", "r²SCAN+rVV10 rough relaxations of the search, up to eight in turn, in our DFT code, 16 runs (35 atoms): 61 to 786 s each on 4 vCPUs (AMD EPYC 9755).", "relaxations with a learned potential, and not DFT (35 atoms): 4 s on one shared H100.", "r²SCAN+rVV10 single point in our DFT code, 4 runs (107 to 108 atoms): 43 to 185 s each on 16 vCPUs (AMD EPYC, AMD EPYC 9755, Intel Xeon 6975P-C).", "r²SCAN+rVV10 relaxation in our DFT code, 11 runs (107 atoms): 165 to 675 s each on 16 vCPUs (AMD EPYC 9755, Intel Xeon 6975P-C).", "HSE06 single point in our DFT code (108 atoms): 17 s on one H200.", "HSE06 relaxation in our DFT code, 6 runs (107 atoms): 14 to 34 s each on one H100.", "HSE06 search for a lower electronic state in our DFT code, 4 runs (107 atoms): 37 to 99 s each on one H100.", "r²SCAN+rVV10 search for a lower electronic state in our DFT code, 2 runs (107 atoms): 368 to 438 s each on 16 vCPUs (AMD EPYC 9755).", "screened hybrid single point in our DFT code (108 atoms): 38 s on one H200.", "screened hybrid single point with a search for a lower electronic state in our DFT code, 3 runs (107 atoms): 41 to 140 s each on one H100.", "rev-vdW-DF2 single point in our DFT code (108 atoms): 30 s on 16 vCPUs (AMD EPYC).", "rev-vdW-DF2 relaxation with a search for a lower electronic state in our DFT code, 3 runs (107 atoms): 132 to 434 s each on 16 vCPUs (AMD EPYC 9755).", "r²SCAN+rVV10 spin–orbit single point in our DFT code (108 atoms): 22 s on one H100.", "r²SCAN+rVV10 spin–orbit single point with a search for a lower electronic state in our DFT code, 2 runs (107 atoms): 19 to 38 s each on one H100."]}